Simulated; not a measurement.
{"property": "hyperfine couplings of a paramagnetic defect, as ESR and ENDOR would see them", "host": "3C-SiC", "formula": "SiC", "defect": "Mn on a site of Si", "symbol": "Mn_Si", "charge": 1, "spin_S": "1", "method": "Every coupling is calculated by DFT, and not measured, in the plane-wave PAW program VASP 6.6.1 (a patched build), with the tensors as in Szász, Hornos, Marsman and Gali (Phys. Rev. B 88, 075202). Each is under its method's name: the screened hybrid HSE06; DD-PBE0, an unscreened hybrid with a share of 1/ε∞ = 0.153 of exact exchange (with ε∞ from r²SCAN in our DFT code); the meta-GGA r²SCAN; or the GGA PBEsol. With less exact exchange a trapped carrier tends to spread further. The cell has 216 sites, on r²SCAN's lattice from our DFT code, with the Γ point alone, a cutoff of 400 eV and the PAW files C, Mn_pv and Si_GW. The starting structure and the spin came from an earlier search over sites, shapes and spins, in r²SCAN and HSE06 in our DFT code. HSE06 relaxed it at that spin, aiming at forces under 0.05 eV/Å. Each method was then made self-consistent at that one structure and spin, from HSE06's orbitals. The contact term includes VASP's perturbative term for the core's polarisation at C and Mn, which VASP finds with a GGA's potential in every method. It leaves out the frozen core's polarisation at Si. No zero-field splitting is given, since this method can't give one for spins on heavier atoms or on separate anions. The calculation is scalar-relativistic, with no spin–orbit coupling, and so has no g shift and no orbital term. It has no vibrations either. Nuclear spins, moments and abundances are from EasySpin's table, after Stone (IAEA INDC(NDS)-0658 and 0650).", "lab_check": "For transition-metal guests' own nuclei, the method missed its check against 28 measured couplings: HSE06's median error in a coupling's size was 39%, with 8 within 30%. DD-PBE0's was 39%, r²SCAN's 51% and PBEsol's 48%. Even the 16 d³ and d⁵ ions of V to Fe, which have little orbital moment, were all too small in size in HSE06, by 30 to 57%. The 5 d⁷ and d⁸ ions of Co, Ni and Cu, whose orbital term is left out, were all too large, by 15 to 216%. For nuclei other than transition-metal guests' own, the method passed its check against 73 measured couplings of 45 centres: HSE06's median error in a coupling's size was 7%, with 65 within 30%. DD-PBE0's was 7%, r²SCAN's 10% and PBEsol's 19%. HSE06's median error in 16 measured quadrupole couplings' sizes was 8%, and 58 of 71 centres had the point group of their source's model. Signs weren't checked, and many of the measured values were read from abstracts or from others' tables. Another 8 measured centres have no finished calculation.", "known_error": "In tests in HSE06 on a few centres, the largest coupling of the atom with the most spin changed by up to 7% in a cell twice as large (5 centres, in SiC, AlN, Si₃N₄ and HfO₂), by up to 3% with a higher cutoff and finer grids (9 centres), and by under 1% when relaxed further (10). In the first two of those tests, weaker couplings changed by up to 11% and 6%. All of those were at the Γ point. For five more centres in smaller cells of InGaZnO₄, In₂O₃ and ZnO, three of them at a mean-value point, the higher cutoff and finer grids changed none by over 4%. In narrower gaps the spin reaches further, and the errors are larger: for Se⁺ in Si, in PBEsol, 512 sites on a mesh changed the nearest Si's coupling by about 20%, and a weaker one by over a factor of two. Each PAW file was tested on a few small radicals or free ions, against all-electron X2C in PySCF in the same functional, with the coupling's operator by our own code. Each isotope below has VASP's error in a for the worst test with s-like spin, and for the worst with pure p or d spin, whose a comes from polarisation alone, where there was such a test. Those errors are percentages of the all-electron HSE06 value, and a positive one lies on the side away from zero. With p or d spin, much of r²SCAN's and PBEsol's difference from HSE06 in a is this error in the core's treatment, so b and the atoms' spins compare the functionals more fairly. The field gradients weren't tested in that way. Quadrupole couplings of B, Zn, Ga, Ge and In may be somewhat off. Searching 47 defects again, with three times the random moves, found a state that was over 0.1 eV lower at 5 of their 154 stable charges (3%), all in oxides.", "definitions": "Couplings are for H = S·A·I, with the state's whole spin S, and include the sign of the isotope's magnetic moment. The isotropic part a is the contact term. The axial part b is half of the dipolar principal value of largest size, so an axial tensor has a + 2b along its axis and a − b across it. At g = 2, 28.0 MHz splits a line by 1 mT. Vzz is the electric field gradient's principal value of largest size, and η is |Vxx − Vyy|/|Vzz|. In the methods other than HSE06, b and Vzz are from the principal values whose axes lie nearest to HSE06's. An atom's spin is the net spin, in electrons, of all the space that is nearer to it than to any other atom, so a vacancy's is shared among its neighbours. The parts by angular momentum are those within its PAW sphere, which misses much of a diffuse orbital and can take in some of a neighbour's. Places are in Å from the defect's middle. They and the axes are in the Cartesian frame of the primitive cell below. A small v is a vacancy.", "notes": ["In HSE06 the opposed spins add to -0.82, with up to -0.17 on one atom. If that is a further unpaired electron, and not just polarisation, one determinant isn't a pure spin state, and these couplings lack the projection on to one, which can change them by a third or more.", "Spin lies in the d shell of Mn. Except in high-spin d⁵ and octahedral d³, the missing orbital term can change its couplings by up to a factor of three, or even their sign.", "No mesh was run in this host to show the one k-point's error. In most centres in 4H-SiC a mesh moves some shell's coupling by over a tenth in PBEsol, so some here are probably as rough."], "structure_in_HSE06": {"in_words": "One Mn lies on a 4-fold site of Si, with 4 C at 1.92 Å.", "atoms_as_element_x_y_z_spin": ["Mn 0.00 0.00 0.00 2.76", "C -1.11 -1.11 1.11 -0.17", "C 1.11 -1.11 -1.11 -0.17", "C -1.11 1.11 -1.11 -0.17", "C 1.11 1.11 1.11 -0.17"]}, "spin_on_all_atoms_by_element": {"HSE06": {"C": -0.87, "Mn": 2.76, "Si": 0.11}, "DD-PBE0": {"C": -0.57, "Mn": 2.44, "Si": 0.13}, "r²SCAN": {"C": -0.48, "Mn": 2.33, "Si": 0.15}, "PBEsol": {"C": -0.2, "Mn": 2.04, "Si": 0.16}}, "isotopes": {"⁵⁵Mn": {"I": "5/2", "γ/2π_MHz/T": 10.529, "Q_barn": 0.33, "natural_abundance_percent": 100.0, "tests_on_radicals": {"with pure d spin": {"all_electron_a_in_HSE06_MHz": -291, "VASP's_error_percent": {"HSE06": -9, "r²SCAN": 13, "PBEsol": 0}}}}, "¹³C": {"I": "1/2", "γ/2π_MHz/T": 10.708, "natural_abundance_percent": 1.07, "tests_on_radicals": {"with s-like spin": {"all_electron_a_in_HSE06_MHz": 288, "VASP's_error_percent": {"HSE06": 1, "r²SCAN": 9, "PBEsol": 5}}, "with pure p spin": {"all_electron_a_in_HSE06_MHz": 83.2, "VASP's_error_percent": {"HSE06": 5, "r²SCAN": 40, "PBEsol": 19}}, "VASP's_error_in_b_in_HSE06_percent": 3}}, "²⁹Si": {"I": "1/2", "γ/2π_MHz/T": -8.465, "natural_abundance_percent": 4.6832, "tests_on_radicals": {"with s-like spin": {"all_electron_a_in_HSE06_MHz": -416, "VASP's_error_percent": {"HSE06": 1, "r²SCAN": -5, "PBEsol": 2}}, "with pure p spin": {"all_electron_a_in_HSE06_MHz": -145, "VASP's_error_percent": {"HSE06": 3, "r²SCAN": -15, "PBEsol": 8}}, "VASP's_error_in_b_in_HSE06_percent": -1}}}, "about_the_shells": "No symmetry was imposed on the runs. The approximate point group has those of the crystal's operations that keep the nearby atoms within 0.07 Å (0.2 Å in a flexible network, if its bonds match), and the main spins and their couplings within 15%, in HSE06 or on a mesh if one was run. Spins and tensors are averaged over it, since the supercell and its k-point often have less symmetry than the defect. Where they split like nuclei by more than that, the group found is too low. A shell is the nuclei of one element that lie about as far from the defect's middle and whose principal values match within about 5% of the largest, by symmetry or by chance. Its values are their mean, and its place, neighbours and axis are those of one of them. Only the defect's own atoms, those with the most spin and the most strongly coupled are given, and none that lies nearly as close to the defect's image in the next cell. The values are for one frozen structure, whose spin can be gathered on fewer atoms than ESR finds. A real centre that hops or tunnels between like distortions shows their average, and one on another of the host's sites may differ.", "approximate_point_group": "Td", "shells": [{"nucleus": "⁵⁵Mn", "count": 1, "role": "the defect's own and the one with the most spin in HSE06", "place_Å": "0.00 0.00 0.00", "neighbours": "4 C at 1.92 Å", "spin_on_each_atom": {"HSE06": 2.759, "DD-PBE0": 2.444, "r²SCAN": 2.335, "PBEsol": 2.04}, "spin_in_its_sphere_in_HSE06": {"s": 0.023, "p": -0.039, "d": 2.709}, "isotropic_a_MHz": {"DD-PBE0": -70.7, "r²SCAN": -27.5}, "core's_part_of_a_in_HSE06_MHz": -344, "axial_b_MHz": {"HSE06": 0.0, "DD-PBE0": 0.0, "r²SCAN": 0.0, "PBEsol": 0.0}, "quadrupole_coupling_eQVzz/h_MHz": {"HSE06": 0.0, "DD-PBE0": 0.0, "r²SCAN": 0.0, "PBEsol": 0.0}}, {"nucleus": "¹³C", "count": 4, "place_Å": "-1.11 -1.11 1.11", "from_the_nearest_atom_with_the_most_spin_Å": 1.92, "neighbours": "3 Si at 1.91 Å and 1 Mn at 1.92 Å", "spin_on_each_atom": {"HSE06": -0.171, "DD-PBE0": -0.109, "r²SCAN": -0.088, "PBEsol": -0.038}, "spin_in_its_sphere_in_HSE06": {"s": -0.012, "p": -0.11}, "isotropic_a_MHz": {"DD-PBE0": -21.8, "r²SCAN": -20.3}, "core's_part_of_a_in_HSE06_MHz": 10.8, "axial_b_MHz": {"HSE06": -5.85, "DD-PBE0": -3.7, "r²SCAN": -3.03, "PBEsol": -1.55}, "principal_values_in_HSE06_MHz": [-41.4, -23.9, -23.9], "axis_of_b_in_HSE06": "0.58 0.58 -0.58"}, {"nucleus": "²⁹Si", "count": 12, "place_Å": "-2.19 0.02 2.19", "from_the_nearest_atom_with_the_most_spin_Å": 3.1, "neighbours": "4 C at 1.88 to 1.91 Å", "spin_on_each_atom": {"HSE06": 0.009, "DD-PBE0": 0.01, "r²SCAN": 0.011, "PBEsol": 0.012}, "spin_in_its_sphere_in_HSE06": {"s": 0.003, "p": 0.006, "d": -0.002}, "isotropic_a_MHz": {"DD-PBE0": -14.0, "r²SCAN": -15.0}, "axial_b_MHz": {"HSE06": -1.12, "DD-PBE0": -1.2, "r²SCAN": -1.24, "PBEsol": -1.37}, "principal_values_in_HSE06_MHz": [-17.4, -14.3, -13.8], "axis_of_b_in_HSE06": "0.67 -0.31 -0.67"}, {"nucleus": "¹³C", "count": 12, "place_Å": "-1.09 -3.27 3.27", "from_the_nearest_atom_with_the_most_spin_Å": 4.75, "neighbours": "4 Si at 1.88 to 1.89 Å", "spin_on_each_atom": {"HSE06": -0.012, "DD-PBE0": -0.008, "r²SCAN": -0.007, "PBEsol": -0.003}, "spin_in_its_sphere_in_HSE06": {"p": -0.008}, "isotropic_a_MHz": {"DD-PBE0": -0.09, "r²SCAN": -0.2}, "axial_b_MHz": {"HSE06": -0.48, "DD-PBE0": -0.29, "r²SCAN": -0.26, "PBEsol": -0.12}, "principal_values_in_HSE06_MHz": [-1.6, -0.18, -0.11], "axis_of_b_in_HSE06": "-0.36 -0.66 0.66"}, {"nucleus": "¹³C", "count": 12, "place_Å": "-3.27 -1.09 -1.09", "from_the_nearest_atom_with_the_most_spin_Å": 3.62, "neighbours": "4 Si at 1.88 to 1.89 Å", "spin_on_each_atom": {"HSE06": 0.0, "DD-PBE0": 0.0, "r²SCAN": 0.0, "PBEsol": 0.001}, "core's_part_of_a_in_HSE06_MHz": 0.05, "axial_b_MHz": {"HSE06": 0.57, "DD-PBE0": 0.54, "PBEsol": 0.54}, "principal_values_in_HSE06_MHz": [1.59, -0.21, -0.05], "axis_of_b_in_HSE06": "0.92 0.28 0.28"}, {"nucleus": "²⁹Si", "count": 6, "place_Å": "-4.36 0.00 0.00", "from_the_nearest_atom_with_the_most_spin_Å": 4.36, "neighbours": "4 C at 1.88 to 1.89 Å", "spin_on_each_atom": {"HSE06": 0.0, "DD-PBE0": 0.0, "r²SCAN": 0.0, "PBEsol": 0.0}, "isotropic_a_MHz": {"DD-PBE0": -0.54, "r²SCAN": -0.67}, "axial_b_MHz": {"HSE06": -0.23, "DD-PBE0": -0.22, "r²SCAN": -0.22, "PBEsol": -0.21}, "principal_values_in_HSE06_MHz": [-1.04, -0.38, -0.33], "axis_of_b_in_HSE06": "1.00 0.00 0.00"}, {"nucleus": "²⁹Si", "count": 12, "place_Å": "4.36 2.18 2.18", "from_the_nearest_atom_with_the_most_spin_Å": 5.34, "neighbours": "4 C at 1.88 to 1.89 Å", "spin_on_each_atom": {"HSE06": 0.001, "DD-PBE0": 0.0, "r²SCAN": 0.0, "PBEsol": 0.0}, "isotropic_a_MHz": {"DD-PBE0": -0.61, "r²SCAN": -0.71}, "axial_b_MHz": {"HSE06": -0.1, "DD-PBE0": -0.1, "r²SCAN": -0.1, "PBEsol": -0.1}, "principal_values_in_HSE06_MHz": [-0.98, -0.68, -0.68], "axis_of_b_in_HSE06": "0.84 0.39 0.39"}, {"nucleus": "²⁹Si", "count": 12, "place_Å": "2.18 4.36 -2.18", "from_the_nearest_atom_with_the_most_spin_Å": 5.35, "neighbours": "4 C at 1.88 to 1.89 Å", "spin_on_each_atom": {"HSE06": 0.0, "DD-PBE0": 0.0, "r²SCAN": 0.0, "PBEsol": 0.001}, "isotropic_a_MHz": {"HSE06": -0.4, "r²SCAN": -0.37}, "axial_b_MHz": {"HSE06": -0.12, "DD-PBE0": -0.12, "r²SCAN": -0.12, "PBEsol": -0.13}, "principal_values_in_HSE06_MHz": [-0.64, -0.3, -0.26], "axis_of_b_in_HSE06": "0.37 0.85 -0.37"}], "agreement_between_methods": {"about": "Each is against HSE06. The overlap is 1 − Σ|s − s′|/Σ(|s| + |s′|) over all atoms, and is 1 where their spins are the same. The counts and the mean are over the shells above that have a principal value of 5 MHz or more in HSE06, and the mean is of the changes' sizes, in the principal value whose axis lies nearest to that of HSE06's largest.", "DD-PBE0": {"overlap_of_the_atoms'_spins": 0.91, "shells_with_the_same_sign_of_a": "3 of 3", "same_strongest_shell": true, "mean_change_in_the_largest_principal_value_percent": 14}, "r²SCAN": {"overlap_of_the_atoms'_spins": 0.87, "shells_with_the_same_sign_of_a": "3 of 3", "same_strongest_shell": true, "mean_change_in_the_largest_principal_value_percent": 32}, "PBEsol": {"overlap_of_the_atoms'_spins": 0.77, "shells_with_the_same_sign_of_a": "3 of 3", "same_strongest_shell": true, "mean_change_in_the_largest_principal_value_percent": 26}}, "host_crystal": {"space_group": "F-43m", "primitive_cell_Å": ["2.1783 -2.1783 0.0000", "-2.1783 0.0000 -2.1783", "2.1783 2.1783 0.0000"], "supercell_matrix": [[-3, 0, 3], [-3, 0, -3], [-3, -6, -3]], "nearest_image_Å": 13.1}, "run_times": ["a rough start in PBEsol or PBEsol+U, an HSE06 relaxation, and the couplings in HSE06 and then in the three other methods, in VASP (216 atoms): 10,785 s on 16 vCPUs (Intel Xeon)."]}